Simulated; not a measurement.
{"formula": "LaNiPdSi2", "space_group": "I-4m2", "property": "optical response and colour of a metal", "method": {"name": "r²SCAN", "program": "dft", "known_error": "In our tests on 21 metals, its reflectance near 633 nm missed the measured one by 4 percentage points in the median, but by 19 to 28 in copper, TiN and AuAl₂, and in an earlier test by 38 in VN."}, "notes": ["The spectrum is that of independent particles, without local fields or spin–orbit coupling. The free electrons' damping isn't calculated, but taken as 0.1 eV. The transitions between bands are smeared by 0.1 eV, and their lifetimes, which would smooth peaks and dips, are left out.", "A reflectance is a flat surface's at normal incidence, and the colour is that of its mirror reflection in daylight. They and ε are means over polarisations. The film is free-standing and has that mean ε, and the sunlight is AM1.5G. The sphere is far smaller than the wavelength, and a value for a range is a mean over photon energy. The dip is the lowest clear local minimum from 390 to 750 nm, and its place is only rough.", "r²SCAN misplaces the f levels of La, so the transitions from or to them are unreliable.", "The lowest plasmon is taken as the first energy at which ε₁ rises through zero with an ε₂ under 2, or under 5 if that zero is sharp. The strongest peak of energy loss can lie far higher. Over 8 eV ε₁ often grazes zero, so the plasmon can be many eV wide, and another zero could have counted. Its energy hasn't been tested against measurement."], "values": {"unscreened_plasma_energy_of_free_electrons_eV": 4.82, "least_unscreened_plasma_energy_over_polarisations_eV": 4.3, "polarisation_of_plasmon_and_onset": "along c", "lowest_plasmon_eV": 14.62, "interband_onset_eV": null, "reflectance_percent": {"450 nm": 43, "550 nm": 40, "633 nm": 42, "650 nm": 44}, "permittivity_at_633_nm": {"ε1": 1.3, "ε2": 9.4}, "dip_in_reflectance": {"wavelength_nm": 590, "reflectance_percent": 38}, "interband_ε2": {"0.5 eV": 55, "0.75 eV": 35, "1 eV": 22, "1.25 eV": 14, "1.5 eV": 11, "2 eV": 9.5, "3 eV": 10, "5 eV": 9.8}, "colour_CIELAB": {"L*": 70, "a*": 1, "b*": -2, "C*": 2}, "sunlight_absorbed_by_an_opaque_piece_percent": 44, "daylight_through_a_10_nm_film_percent": 38, "width_of_hyperbolic_range_eV": 0.0, "absorption_of_a_small_sphere_in_water_um2_per_um3": {"400 to 700 nm": 21, "700 to 1350 nm": 8.2}, "mean_interband_ε2_from_800_to_2500_nm": 25}, "structure": {"cell": {"a": 4.206, "c": 9.8}, "sites": [["La", "2a", 0, 0, 0], ["Ni", "2c", 0, 0.5, 0.25], ["Pd", "2d", 0, 0.5, 0.75], ["Si", "4e", 0, 0, 0.3731]], "relaxed_in": "r²SCAN", "starting_structure": "a calculated one from the Alexandria database"}, "ground_state": {"method": "r²SCAN", "program": "dft", "energy_above_hull_meV_per_atom": 32, "magnetic_order": "none"}, "notes_on_the_results": {"notes": ["The free electrons' plasma energy is 4.82 eV (4.3 across c and 5.7 along c). The plasmon is given for light polarised along c, where the crystal conducts best. That polarisation's ε₁ first rises through zero at 2.05 eV, but with an ε₂ of 5.3 that is too damped to count as a plasmon. The lowest zero that is sharp, or has little loss, is the plasmon at 14.62 eV.", "Up to 8 eV, the mean ε₂ of the transitions between bands has local peaks of 12 at 2.6 eV and 10 at 5.1 eV. For light polarised along c, the ε₂ of the transitions between bands is already over 1 at 0.3 eV, the lowest energy that is looked at, so no onset is given. A clear window, in which it stays under 1 just above the plasmon, is looked for only where the plasmon lies under 5 eV.", "At 633 nm, by axis, ε is 3.1 + 12i across c and −2.4 + 5.0i along c. Depending on the polarisation, it reflects 41% across c and 45% along c, a contrast of 4 points.", "Between 0.5 and 5 eV, a small sphere of it in water absorbs with its most prominent peak at 3.49 eV, where its cross-section for each volume is 38 μm² per μm³ and ε is 0.80 + 6.6i. The sphere's plasmon needs ε₁ near −3.5 and a small ε₂.", "From 5.72 eV to 6.22 eV, ε₁ is negative for one polarisation and positive for another, and that is the widest of several such stretches. But to count as hyperbolic it has to be larger in size than ε₂ in both, and no such range is 0.05 eV wide. Within that stretch it comes nearest at 5.84 eV, where ε is −0.60 + 8.8i across c and 0.74 + 8.6i along c."]}, "run_times": {"this_property": ["r²SCAN single point with independent-particle optics (5 atoms, 800 k-points, 400-point k-mesh for the optics, 78 bands, k·p interpolation between the k-points): 52 s on 4 vCPUs (AMD EPYC)."]}}